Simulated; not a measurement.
{"formula": "Ca3RhSn", "space_group": "Fmmm", "property": "optical response and colour of a metal", "method": {"name": "r²SCAN", "program": "dft", "known_error": "In our tests on 21 metals, its reflectance near 633 nm missed the measured one by 4 percentage points in the median, but by 19 to 28 in copper, TiN and AuAl₂, and in an earlier test by 38 in VN."}, "notes": ["The spectrum is that of independent particles, without local fields or spin–orbit coupling. The free electrons' damping isn't calculated, but taken as 0.1 eV. The transitions between bands are smeared by 0.1 eV, and their lifetimes, which would smooth peaks and dips, are left out.", "A reflectance is a flat surface's at normal incidence, and the colour is that of its mirror reflection in daylight. They and ε are means over polarisations. The film is free-standing and has that mean ε, and the sunlight is AM1.5G. The sphere is far smaller than the wavelength, and a value for a range is a mean over photon energy.", "The lowest plasmon is taken as the first energy at which ε₁ rises through zero with an ε₂ under 2, or under 5 if that zero is sharp. The strongest peak of energy loss can lie far higher. Over 8 eV ε₁ often grazes zero, so the plasmon can be many eV wide, and another zero could have counted. Its energy hasn't been tested against measurement."], "structure": {"cell": {"a": 6.716, "b": 9.718, "c": 16.228}, "sites": [["Ca", "8i", 0, 0, 0.1996], ["Ca", "16m", 0, 0.1966, 0.392], ["Rh", "8f", 0.25, 0.25, 0.25], ["Sn", "8g", 0.2085, 0, 0]], "relaxed_in": "r²SCAN", "starting_structure": "a calculated one from the Alexandria database"}, "values": {"unscreened_plasma_energy_of_free_electrons_eV": 2.79, "least_unscreened_plasma_energy_over_polarisations_eV": 2.19, "polarisation_of_plasmon_and_onset": "along a", "lowest_plasmon_eV": 11.16, "interband_onset_eV": null, "reflectance_percent": {"450 nm": 45, "550 nm": 57, "633 nm": 57, "650 nm": 58}, "permittivity_at_633_nm": {"ε1": -4.0, "ε2": 17}, "interband_ε2": {"0.5 eV": 26, "0.75 eV": 18, "1 eV": 21, "1.25 eV": 23, "1.5 eV": 27, "2 eV": 17, "3 eV": 8.7, "5 eV": 5.6}, "plasmonic_quality_−ε1/ε2_at_633_nm": 0.23, "colour_CIELAB": {"L*": 79, "a*": -2, "b*": 10, "C*": 10}, "sunlight_absorbed_by_an_opaque_piece_percent": 47, "daylight_through_a_10_nm_film_percent": 30, "width_of_hyperbolic_range_eV": 0.0, "absorption_of_a_small_sphere_in_water_um2_per_um3": {"400 to 700 nm": 22, "700 to 1350 nm": 4.9}, "mean_interband_ε2_from_800_to_2500_nm": 22}, "ground_state": {"method": "r²SCAN", "program": "dft", "energy_above_hull_meV_per_atom": 97, "magnetic_order": "none"}, "notes_on_the_results": {"notes": ["The free electrons' plasma energy is 2.79 eV (3.4 along a, 2.7 along b and 2.2 along c). The plasmon is given for light polarised along a, where the crystal conducts best. That polarisation's ε₁ first rises through zero at 0.76 eV, but with an ε₂ of 12 that is too damped to count as a plasmon. The lowest zero that is sharp, or has little loss, is the plasmon at 11.16 eV.", "Up to 8 eV, the mean ε₂ of the transitions between bands has a local peak of 29 at 1.6 eV. For light polarised along a, the ε₂ of the transitions between bands is already over 1 at 0.3 eV, the lowest energy that is looked at, so no onset is given. A clear window, in which it stays under 1 just above the plasmon, is looked for only where the plasmon lies under 5 eV.", "At 633 nm, by axis, ε is −10 + 20i along a, 3.9 + 17i along b and −5.8 + 15i along c. Depending on the polarisation, it reflects 65% along a, 47% along b and 58% along c, a contrast of 18 points.", "The absorption of a small sphere of it in water has no strong, clear peak between 0.5 and 5 eV, but rises to 86 μm² per μm³ by 5 eV. The sphere's plasmon needs ε₁ near −3.5 and a small ε₂.", "From 2.84 eV to 3.52 eV, ε₁ is negative for one polarisation and positive for another, and that is the widest of several such stretches. But to count as hyperbolic it has to be larger in size than ε₂ in both, and no such range is 0.05 eV wide. Within that stretch it comes nearest at 3.04 eV, where ε is −2.8 + 7.6i along a, −1.6 + 11i along b and 2.2 + 7.9i along c."]}, "run_times": {"this_property": ["r²SCAN single point with independent-particle optics (10 atoms, 240 k-points, 120-point k-mesh for the optics, 175 bands, k·p interpolation between the k-points): 3.9 min on 4 vCPUs (Intel Xeon)."]}}